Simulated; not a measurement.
{"material": "amorphous SiO₂/largely crystalline HfO₂ with an oxide layer of 75% Gd and 25% Mg", "family": "dipole layers between amorphous silica and largely crystalline hafnia", "design": {"dopant": "Gd", "codopant": "Mg", "share": 25}, "added_cations_1e14_per_cm2": {"Gd": 5.44, "Mg": 1.81}, "method": "Learned potentials made this structure. NEP89 quenched the two films, and PET-MAD relaxed them, and then, with every mass set to 25 u, melted the middle of the stack at 5000 K, held it at 3200 K for 4.5 ps, cooled it to 1400 K in 9 ps and then to 100 K, and relaxed it. r²SCAN in VASP at 420 eV (PAW, Γ point, dipole correction) then relaxed it for up to 12 steps, towards 0.12 eV/Å. Atoms tagged 0 stayed where the potentials put them, and those tagged 2 moved as one body. A threshold shift is the vacuum step of a blank, which is the same stack with a layer of HfO₂, less this stack's. The learned potential is poor for open 4f shells, so it melted Y in place of Gd, and only the DFT relaxation tells the two apart. There Gd is trivalent, with its 4f electrons held in the core, so their levels are left out of the gap. Our DFT code has no PAW file of Eu, Gd or Yb with 4f in the core, so VASP calculated these cells. The undoped ones are our DFT code's.", "check_against_measurements": "This method missed its check: for six elements, differences between mean shifts were 0.32 V off, where 0.25 was allowed and predicting no change gives 0.44. That supports a large change's direction, and not its size. The other quantities are unchecked. Measured with Gd alone, in other stacks: about −0.35 V from a cap of unknown dose, though +0.11 V without the gate's silicon overlayer (Caraveo-Frescas et al., Applied Physics Letters, 2012).", "limits": "There is no silicon channel, gate metal or fixed charge, and the layer was put at the interface by hand. The potentials have no explicit long-range electrostatics. PET-MAD's energies favour large dipoles more than r²SCAN's do, so it probably exaggerates differences between layers. The slab's free faces can set its gap. The melt's height is fixed by an assumed volume for each oxide, which the added thickness mostly repeats.", "note": "This is one small glass. Its step scatters from glass to glass by 0.6 to 1.2 V, depending on the layer, so only the mean of many is a prediction. A state's shares are of its weight inside VASP's PAW spheres, and another division would give other shares.", "zero_of_the_shifts": "The blank only adds HfO₂ to HfO₂, which should shift nothing, yet its vacuum step lies 0.26 ± 0.05 V from that of the stack with no layer, for an unknown cause. So the zero of these shifts is unsure by about that much, and those from the blank were mostly more negative than the measured ones.", "threshold_shift_of_all_cells_V": {"mean": -0.456, "standard_error": 0.075, "cells": 126, "mean_from_the_stack_with_no_layer": -0.186}, "r2SCAN": {"vacuum_step_hafnia_less_silica_eV": -1.449, "slab_gap_eV": 3.936, "highest_filled_state_shares": {"O": 0.93, "Si": 0.0, "Hf": 0.01, "Mg": 0.0, "Gd": 0.06}, "lowest_empty_state_shares": {"O": 0.23, "Si": 0.0, "Hf": 0.71, "Mg": 0.03, "Gd": 0.02}, "threshold_shift_V": -0.044, "largest_force_left_eV_per_angstrom": 0.227, "dopants": {"Gd": {"effective_coordination_number": 5.44, "oxygen_bond_angstrom": 2.291, "share_of_its_oxygens_on_Si": 0.31, "share_of_its_oxygens_on_Hf": 0.81}, "Mg": {"effective_coordination_number": 3.96, "oxygen_bond_angstrom": 1.978, "share_of_its_oxygens_on_Si": 0.0, "share_of_its_oxygens_on_Hf": 0.88}}, "Si_O_Si_bridges": 43, "oxygens_on_one_Si": 10, "O_O_bonds": 0}, "HSE06_on_that_structure": {"slab_gap_eV": 5.08}, "structure_from_the_learned_potentials": {"cell_angstrom": [10.5, 10.5, 29.0], "elements": "O Si Si O O Si Si O O Si O O Si O O O O O Si O O O O O O O O O Si O O Si O O O Si Si O O O Si O O O Si O O Si O O Si Si Si O Si O O O O Si O O Si Si Si O Si Si O O O O Hf Hf O Hf Hf O O O Hf Hf O O O O O O O O O O Hf O O O Hf Hf Hf O O O O O O Hf O Hf O O O O O O O O O Hf Hf Hf O O O Hf O O O Hf O O Hf Hf Hf O O Hf O O Hf O O Hf O Hf O O O Mg O Gd Mg Gd Gd Gd O O O O O Gd O Gd O", "tags": "1000101111101001001100001010101011101111000010000101110001101010001001101211121122121222121222211212211122211212112222212111111212112122221111221111111111111111111", "positions_angstrom": [[10.322, 10.439, 10.08], [2.773, 7.508, 6.098], [5.548, 6.995, 6.902], [3.584, 1.217, 7.843], [1.959, 2.074, 9.92], [3.217, 6.475, 8.609], [10.206, 5.074, 10.663], [0.77, 1.448, 12.377], [3.584, 0.193, 10.453], [4.346, 10.219, 11.831], [7.431, 2.581, 9.293], [2.497, 7.604, 7.698], [2.874, 0.487, 14.656], [8.548, 8.969, 5.94], [0.393, 4.509, 6.677], [8.63, 0.646, 12.282], [6.854, 7.806, 7.414], [10.115, 5.268, 9.04], [3.423, 1.484, 9.482], [4.54, 8.619, 11.597], [9.142, 8.653, 8.511], [6.147, 5.694, 6.141], [2.276, 0.732, 5.711], [8.913, 0.657, 7.478], [0.812, 4.003, 11.184], [10.33, 0.14, 5.333], [10.259, 8.922, 12.311], [8.212, 4.478, 7.384], [9.08, 0.746, 10.743], [4.796, 1.503, 5.561], [8.754, 4.658, 11.261], [2.027, 4.667, 6.631], [3.139, 6.694, 10.178], [9.729, 2.214, 10.431], [4.654, 2.476, 9.875], [0.05, 9.358, 8.931], [5.964, 3.295, 9.435], [3.509, 10.461, 13.263], [5.704, 0.495, 12.066], [2.102, 7.953, 12.157], [6.69, 4.342, 6.841], [7.545, 0.778, 5.217], [4.416, 7.71, 5.946], [2.776, 3.269, 6.221], [6.492, 4.661, 14.102], [5.593, 3.934, 7.984], [2.401, 5.958, 5.663], [9.656, 5.201, 7.492], [9.346, 6.672, 6.882], [6.398, 2.451, 15.527], [8.824, 0.057, 5.945], [0.772, 2.363, 11.022], [0.668, 7.937, 11.419], [0.834, 8.243, 9.828], [1.202, 10.078, 6.038], [2.55, 5.073, 8.119], [4.798, 6.534, 8.263], [0.008, 6.44, 11.493], [9.698, 8.678, 14.97], [6.364, 1.635, 5.974], [6.21, 4.401, 10.613], [6.475, 1.238, 7.556], [7.27, 4.562, 11.799], [3.366, 1.736, 6.328], [7.773, 1.135, 8.54], [0.888, 9.844, 7.629], [3.53, 7.349, 11.618], [8.456, 7.984, 7.206], [6.737, 3.186, 5.729], [3.39, 10.131, 16.016], [7.834, 0.213, 9.838], [1.851, 8.677, 5.445], [3.158, 0.442, 18.088], [4.724, 2.189, 23.357], [8.673, 9.82, 17.849], [10.002, 5.915, 18.378], [1.344, 8.398, 19.577], [2.973, 1.041, 23.781], [6.977, 5.754, 12.914], [10.072, 4.118, 15.158], [2.971, 10.107, 22.254], [6.476, 10.105, 22.252], [1.263, 7.06, 17.885], [4.724, 3.442, 21.775], [5.332, 4.707, 17.395], [6.476, 8.732, 23.722], [9.974, 8.731, 23.733], [8.235, 8.694, 21.771], [2.769, 4.538, 20.002], [2.972, 6.293, 23.782], [3.053, 7.348, 19.77], [4.724, 0.718, 21.966], [9.971, 4.852, 22.258], [8.223, 5.97, 21.962], [6.475, 1.04, 23.78], [10.288, 1.88, 16.822], [8.366, 8.66, 19.65], [4.723, 7.44, 23.354], [5.011, 8.662, 16.349], [1.216, 8.694, 21.771], [8.226, 3.444, 21.774], [10.065, 9.892, 20.101], [10.085, 7.413, 19.763], [3.089, 9.917, 19.982], [1.223, 0.721, 21.965], [2.97, 4.853, 22.26], [4.722, 5.967, 21.968], [10.202, 0.001, 13.5], [10.018, 4.724, 20.167], [6.475, 3.482, 23.728], [0.832, 4.4, 17.973], [8.226, 0.721, 21.962], [4.815, 9.74, 18.048], [1.322, 9.721, 17.922], [1.222, 3.443, 21.778], [2.969, 8.733, 23.722], [6.473, 6.292, 23.781], [8.226, 2.188, 23.356], [6.473, 4.854, 22.257], [6.926, 5.99, 17.368], [4.725, 8.692, 21.771], [7.698, 6.882, 19.02], [6.838, 7.714, 16.192], [10.339, 0.72, 18.414], [8.692, 0.589, 14.875], [6.259, 9.929, 15.247], [1.077, 6.612, 14.766], [8.225, 7.44, 23.353], [9.103, 6.59, 16.753], [9.969, 3.48, 23.732], [1.137, 3.398, 19.695], [4.587, 3.185, 16.191], [1.22, 7.441, 23.355], [1.693, 1.63, 18.885], [9.97, 6.288, 23.783], [9.974, 10.102, 22.256], [9.973, 1.037, 23.783], [1.221, 5.968, 21.967], [4.721, 8.53, 19.663], [8.222, 4.362, 18.031], [3.107, 2.029, 15.037], [8.134, 9.368, 15.948], [2.973, 3.482, 23.733], [1.223, 2.187, 23.36], [4.01, 6.232, 12.618], [9.784, 2.139, 19.622], [7.442, 5.018, 15.367], [8.516, 3.512, 19.79], [1.33, 10.427, 14.709], [1.381, 8.372, 15.945], [1.099, 3.409, 16.216], [3.256, 5.684, 18.158], [6.792, 1.107, 13.737], [8.522, 3.031, 16.16], [4.965, 4.522, 14.5], [6.541, 9.453, 20.125], [4.155, 2.041, 17.741], [2.869, 4.409, 16.235], [5.134, 7.223, 18.096], [9.519, 6.136, 14.658], [3.536, 7.45, 15.774], [3.044, 5.769, 14.425], [7.04, 3.419, 13.04]]}, "structure_after_r2SCAN": {"cell_angstrom": [10.5, 10.5, 29.0], "elements": "O Si Si O O Si Si O O Si O O Si O O O O O Si O O O O O O O O O Si O O Si O O O Si Si O O O Si O O O Si O O Si O O Si Si Si O Si O O O O Si O O Si Si Si O Si Si O O O O Hf Hf O Hf Hf O O O Hf Hf O O O O O O O O O O Hf O O O Hf Hf Hf O O O O O O Hf O Hf O O O O O O O O O Hf Hf Hf O O O Hf O O O Hf O O Hf Hf Hf O O Hf O O Hf O O Hf O Hf O O O Mg O Gd Mg Gd Gd Gd O O O O O Gd O Gd O", "tags": "1000101111101001001100001010101011101111000010000101110001101010001001101211121122121222121222211212211122211212112222212111111212112122221111221111111111111111111", "positions_angstrom": [[10.396, 10.468, 10.05], [2.773, 7.508, 6.098], [5.548, 6.995, 6.902], [3.584, 1.217, 7.843], [1.996, 2.087, 9.885], [3.217, 6.475, 8.609], [10.293, 5.101, 10.645], [0.91, 1.481, 12.362], [3.648, 0.188, 10.39], [4.528, 10.173, 11.668], [7.44, 2.58, 9.292], [2.497, 7.604, 7.698], [3.207, 0.372, 14.556], [8.548, 8.969, 5.94], [0.393, 4.509, 6.677], [8.811, 0.56, 12.283], [6.854, 7.806, 7.414], [10.115, 5.268, 9.04], [3.456, 1.5, 9.463], [4.681, 8.58, 11.369], [9.142, 8.653, 8.511], [6.147, 5.694, 6.141], [2.276, 0.732, 5.711], [8.913, 0.657, 7.478], [0.894, 4.025, 11.167], [10.33, 0.14, 5.333], [10.445, 8.946, 12.292], [8.212, 4.478, 7.384], [9.162, 0.748, 10.733], [4.796, 1.503, 5.561], [8.841, 4.697, 11.199], [2.027, 4.667, 6.631], [3.124, 6.628, 10.175], [9.785, 2.232, 10.462], [4.67, 2.501, 9.883], [0.05, 9.358, 8.931], [5.98, 3.314, 9.436], [3.78, 10.337, 13.147], [5.892, 0.444, 11.86], [2.266, 7.949, 12.116], [6.69, 4.342, 6.841], [7.545, 0.778, 5.217], [4.416, 7.71, 5.946], [2.776, 3.269, 6.221], [6.776, 4.515, 14.061], [5.593, 3.934, 7.984], [2.401, 5.958, 5.663], [9.656, 5.201, 7.492], [9.346, 6.672, 6.882], [6.724, 2.464, 15.33], [8.824, 0.057, 5.945], [0.845, 2.387, 11.009], [0.812, 7.937, 11.401], [0.866, 8.242, 9.808], [1.202, 10.078, 6.038], [2.55, 5.073, 8.119], [4.798, 6.534, 8.263], [0.131, 6.444, 11.514], [10.023, 8.695, 14.896], [6.364, 1.635, 5.974], [6.268, 4.452, 10.572], [6.475, 1.238, 7.556], [7.365, 4.576, 11.729], [3.366, 1.736, 6.328], [7.773, 1.135, 8.54], [0.888, 9.844, 7.629], [3.672, 7.326, 11.536], [8.456, 7.984, 7.206], [6.737, 3.186, 5.729], [3.733, 9.954, 15.865], [7.899, 0.231, 9.847], [1.851, 8.677, 5.445], [3.635, 0.352, 17.929], [5.251, 2.101, 23.164], [9.132, 9.752, 17.71], [10.414, 5.85, 18.244], [1.794, 8.32, 19.424], [3.5, 0.952, 23.588], [7.144, 5.7, 12.912], [10.44, 3.998, 14.944], [3.498, 10.018, 22.06], [7.003, 10.017, 22.059], [1.666, 6.992, 17.758], [5.25, 3.354, 21.582], [5.743, 4.636, 17.245], [7.003, 8.644, 23.529], [10.501, 8.643, 23.54], [8.761, 8.606, 21.577], [3.25, 4.47, 19.82], [3.498, 6.205, 23.589], [3.534, 7.332, 19.589], [5.251, 0.629, 21.773], [10.498, 4.763, 22.065], [8.75, 5.882, 21.769], [7.001, 0.952, 23.587], [10.698, 1.781, 16.68], [8.86, 8.59, 19.486], [5.25, 7.351, 23.161], [5.395, 8.5, 16.183], [1.742, 8.605, 21.577], [8.753, 3.356, 21.58], [10.571, 9.812, 19.931], [10.546, 7.347, 19.625], [3.616, 9.882, 19.812], [1.749, 0.633, 21.772], [3.497, 4.765, 22.067], [5.249, 5.879, 21.774], [10.446, 0.006, 13.489], [10.507, 4.646, 20.004], [7.002, 3.393, 23.535], [1.215, 4.333, 17.819], [8.752, 0.632, 21.769], [5.269, 9.621, 17.838], [1.783, 9.653, 17.809], [1.749, 3.354, 21.585], [3.496, 8.645, 23.529], [7.0, 6.204, 23.588], [8.752, 2.099, 23.162], [7.0, 4.766, 22.064], [7.367, 5.897, 17.229], [5.251, 8.604, 21.577], [8.198, 6.828, 18.833], [7.26, 7.634, 16.053], [10.834, 0.644, 18.265], [8.956, 0.592, 14.848], [6.571, 9.814, 15.1], [1.364, 6.552, 14.626], [8.752, 7.351, 23.16], [9.519, 6.433, 16.584], [10.496, 3.391, 23.538], [1.624, 3.336, 19.508], [4.95, 3.102, 16.11], [1.747, 7.352, 23.161], [2.183, 1.604, 18.618], [10.497, 6.2, 23.589], [10.5, 10.013, 22.062], [10.5, 0.948, 23.59], [1.748, 5.88, 21.773], [5.217, 8.474, 19.485], [8.628, 4.272, 17.916], [3.569, 1.885, 14.945], [8.466, 9.337, 15.853], [3.5, 3.394, 23.54], [1.749, 2.098, 23.167], [4.258, 6.236, 12.505], [10.33, 2.054, 19.494], [7.787, 4.915, 15.27], [9.026, 3.394, 19.622], [1.633, 10.422, 14.611], [1.727, 8.299, 15.828], [1.431, 3.332, 16.108], [3.704, 5.659, 17.97], [6.98, 1.017, 13.601], [8.895, 2.906, 16.007], [5.242, 4.436, 14.429], [7.038, 9.392, 19.942], [4.726, 1.888, 17.637], [3.219, 4.245, 16.143], [5.622, 7.136, 17.954], [9.815, 6.037, 14.43], [3.907, 7.256, 15.694], [3.293, 5.608, 14.29], [7.237, 3.351, 12.891]]}, "run_times": ["melt and quench of 2 cells with the learned potential PET-MAD, 64 runs (163 atoms): 2,871 to 4,697 s each on 4 vCPUs (AMD EPYC).", "r²SCAN relaxation in VASP, 126 runs (163 atoms): 988 to 4,144 s each on 16 vCPUs (AMD EPYC, Intel Xeon).", "HSE06 single point in VASP, 4 runs (163 atoms): 1,244 to 1,640 s each on 16 vCPUs (AMD EPYC, Intel Xeon)."]}